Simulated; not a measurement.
{"formula": "Sr4Cu3Mn2O4Se4", "space_group": "C222", "property": "magnetic ground state among collinear orders", "method": {"name": "r²SCAN", "program": "dft", "known_error": "On metals of V to Ni other than oxides and halides in our tests, it told rightly whether a magnet has a net moment or is an antiferromagnet in 82 of 96, made strong magnets' net moments 14% too large on average, and gave moments to 13 of 22 that have no magnetic order. Its competing phases and elements may have used any of our builds. Put on one zero, their energies agreed within 0.13 meV per atom in nine of ten, but about one magnetic run in fifty ended in another state."}, "notes": ["The moments are spins alone, and a site's is that within a sphere whose radius is about 0.4 of its atom's shortest bond.", "A label such as O1 counts that element's sites, in the structure's order.", "Plain r²SCAN's moments in the antiferromagnetic metals that we tested were about right where the measured ones are large, but 1 to 2 μB too high where those are about 2 μB or less. Plain r²SCAN also gives moments, small or large, to many metals that have no magnetic order."], "caution": "Some of these results are doubtful; see the notes after them.", "values": {"magnetic_order": "antiferromagnetic", "kind_of_order_is_decided_in_this_method": true, "net_moment_μB_per_formula_unit": 0.0, "site_moments_μB": {"Mn": [3.67, -3.67], "O1": [0.05, -0.05], "O2": [0.05, -0.05]}, "list_of_orders": [{"order": "the ground state's order (spins opposed in none of the Mn–Mn pairs at 4.05 Å, none at 5.72 Å and all at 9.41 Å)", "energy_meV_per_magnetic_atom": -4.6}, {"order": "parallel spins", "energy_meV_per_magnetic_atom": 0}, {"order": "spins opposed in half of the Mn–Mn pairs at 4.05 Å, half at 5.72 Å and half at 9.41 Å", "energy_meV_per_magnetic_atom": 38}, {"order": "spins opposed in half of the Mn–Mn pairs at 4.05 Å, half at 5.72 Å and all at 9.41 Å", "energy_meV_per_magnetic_atom": 40}, {"order": "spins opposed in all of the Mn–Mn pairs at 4.05 Å, none at 5.72 Å and all at 9.41 Å", "energy_meV_per_magnetic_atom": 196}]}, "structure": {"cell": {"a": 5.722, "b": 17.935, "c": 5.722}, "sites": [["Sr", "8l", 0.2495, 0.3454, 0.7504], ["Cu", "2a", 0, 0, 0], ["Cu", "2b", 0, 0.5, 0], ["Cu", "2c", 0.5, 0, 0.5], ["Mn", "4k", 0.25, 0.25, 0.2494], ["O", "4g", 0, 0.2486, 0], ["O", "4h", 0, 0.2502, 0.5], ["Se", "8l", 0.2489, 0.0808, 0.2512]], "relaxed_in": "r²SCAN", "starting_structure": "a calculated one from the Materials Project"}, "ground_state": {"method": "r²SCAN", "program": "dft", "energy_above_hull_meV_per_atom": 38}, "notes_on_the_results": {"notes": ["By their coarse meshes of k-points, the list's energies can be several meV off.", "Spins are parallel out to 9.05 Å, and opposed in all of the Mn–Mn pairs at 9.41 Å and in all at 11.02 Å. The spins form alternating (010) layers, 9.0 Å apart. The pairs that O bridges at over 140° are Mn–O–Mn at 4.05 Å (179 to 180°), all parallel.", "This is the lowest state found from ten collinear starts. The list's distances and energies, per Mn, are from rougher runs with fewer k-points, on the structure relaxed from parallel spins. With the full k-points, and relaxed only where that promised a gain, this state lies 4.2 meV per Mn below parallel spins. Relaxing this order promised next to no gain, so its structure is the one to which the parallel start relaxed. The list leaves out further states, from +42 up.", "The ground state's bands, in r²SCAN, touch or overlap only slightly, and that functional can close a real gap."]}}